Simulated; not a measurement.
{"formula": "SrRuB", "space_group": "P4/nmm", "property": "orbital make-up of the electronic states", "method": {"name": "r²SCAN+rVV10, with Löwdin's projections of the states", "program": "our DFT code", "known_error": "In our tests on 61 crystals, our DFT code and VASP agreed within 0.05 eV on a centre and 1 point on a share nine times in ten, but another choice of orbitals often changes a share by 10 to 60% of itself, and typically moves a centre by 0.1 eV, or by 0.3 for an early metal's d and 0.7 for a metal's p."}, "notes": ["Our DFT code projects the states on free atoms' orbitals, made orthogonal by Löwdin's method, and our own script averages over energy, so counts and shares are approximate.", "A shell's centre is the mean energy of the middle 80% of its filled states, over all its element's atoms, and its marks are the means around their 10% and 90% points. Its count includes its share of the bonds, so a formally empty shell has one too.", "Energies are from the Fermi level, and states are counted down to −12 eV, or −17 for B 2p. A shell may have gaps between its marks, so its centre is a mean and needn't be a level. Weight in a distant band can pull a mark far out, and the centre too.", "Densities of states are of both spins, and are converged to about 5%, except beside narrow peaks and in dips. Those at the Fermi level are averaged over about 0.1 eV, so beside a steep edge they take in its tail.", "The rest of the states lies in shells that aren't named, such as most elements' outer s, or in no orbital, as between the atoms. Most metals' empty p shells aren't projected on, so their neighbours' counts and shares take in part of that weight.", "The empty d shell of Sr is projected on for the shares, and not for the counts.", "The d shell of Sr is wide enough to take in part of the neighbours' states, so its weight at the Fermi level can be too high."], "values": {"filled_shells": {"Ru 4d": {"electrons_per_atom": 7.5, "centre_eV": -2.78, "lower_mark_eV": -5.8, "upper_mark_eV": -0.7}, "B 2p": {"electrons_per_atom": 2.4, "centre_eV": -3.49, "lower_mark_eV": -5.2, "upper_mark_eV": -1.7}}, "states_at_the_fermi_level_per_eV_per_atom": 0.58, "mean_states_per_eV_per_atom_in_ranges_from_the_fermi_level": {"−1.5 to 0 eV": 0.61, "−0.3 to 0 eV": 0.58, "0 to 0.3 eV": 0.55, "0 to 1.5 eV": 0.48}, "shares_at_the_fermi_level_percent": {"Ru 4d": 39, "Sr 4d": 35, "B 2p": 11, "the rest": 15}, "states_at_the_fermi_level_per_eV_per_atom_of_its_element": {"Sr 4d": 0.61, "Ru 4d": 0.69, "B 2p": 0.19}}, "structure": {"origin_choice": 2, "cell": {"a": 4.028, "c": 8.702}, "sites": [["Sr", "2c", 0.25, 0.25, 0.2819], ["Ru", "2a", 0.75, 0.25, 0], ["B", "2c", 0.25, 0.25, 0.9313]], "relaxed_in": "r²SCAN+rVV10", "starting_structure": "a calculated one, made by putting other elements into a structure from the Materials Project or the Crystallography Open Database and relaxing it with the learned potential PET-OMat"}, "ground_state": {"method": "r²SCAN+rVV10", "program": "our DFT code", "energy_above_hull_meV_per_atom": 4, "magnetic_order": "none"}, "notes_on_the_results": {"notes": ["Within 1.5 eV of the Fermi level the density of states, per eV and atom and averaged over about 0.1 eV, is highest (0.84) at the lower end of that range. Within 1.5 eV of the Fermi level it is lowest (0.21) at +0.70 eV."]}, "run_times": {"this_property": ["Our DFT code, r²SCAN+rVV10 single point with density of states, 2 runs (6 atoms, 324 k-points, 2,048-point k-mesh for the density of states): 11 s each on 16 vCPUs (AMD EPYC).", "Of these, the runs added for the analysis of the shells (methods run: r²SCAN+rVV10) used 2.9 vCPU-minutes.", "Of these, the runs added for the analysis of the Fermi level (methods run: r²SCAN+rVV10) used 2.9 vCPU-minutes.", "A calculation may also rest on runs that weren't added for it."]}}